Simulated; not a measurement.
{"material": "amorphous Zn₆₈In₂₄W₈ oxide", "family": "amorphous oxide semiconductors", "design": {"base": "Zn", "second": "W", "second_percent": 8, "third": "In", "third_percent": 24, "fourth": null, "fourth_percent": 0}, "nominal_atomic_percent": {"In": 10.53, "O": 56.14, "W": 3.51, "Zn": 29.82}, "method": "One cell of this glass, which learned potentials quenched from the melt and DFT then relaxed. One cell's values scatter about the glass's. Springs kept the hot anions from pairing. So fast a quench leaves more disorder than a real glass has, and the composition may really crystallise or unmix. VASP then calculated the cells in r²SCAN+rVV10 at one k-point, without spin. A cell counts as relaxed if no force is over 0.15 eV/Å. A learned potential proposes how the ions follow a strain or a field, and directions in which it slides are pinned. That can leave one cell's modulus a fifth too high. The moduli are Voigt's averages, an upper bound. Neighbours are counted within 1.32 times the cation's usual distance to its three nearest anions, and their means are over the cations. The mean bond length averages each kind of bond's median. The formation energy is from the elements' crystals and molecules, whose runs had their own cutoff and k-meshes, with no correction. The electrons' responses are plain r²SCAN's. The spectrum is of independent electrons on a finer mesh, with the empty bands raised by HSE06's shift. Tauc's line is fitted where α is 30,000 to 200,000 per cm, and no gap is given where it ends well below the cells' lowest transitions. The index is at 633 nm, from ε∞ in a finite field, with that spectrum's dispersion.", "check_against_measurements": {"summary": "Against measurements on dense films and bulk glasses of oxides and oxynitrides, this method's mean error, and its root-mean-square error in a change, were: density 1% low and 5% (45 cases); Young's modulus 18% low and 21% (29 cases); index 1% high and 3% (34 cases); dielectric constant κ 3% low and 37% (76 cases); Tauc gap 13% low and 23% (31 cases, and 1 with no value). Over amorphous materials of all sorts, they were 1% high and 2% for 50 bond lengths, and 1% high and 13% for 53 coordination numbers. No formation energy or thermal conductivity was compared.", "properties": {"density": {"bar": "met", "least_change_taken_as_resolved": "12%"}, "Young's modulus": {"bar": "missed, with an error in a change of 21% (23% among films), against a bar of 11% and 64% for predicting no change", "least_change_taken_as_resolved": "26%"}, "refractive index": {"bar": "missed, with an error in a change of 4.1% among films, against a bar of 3.5% and 19% for predicting no change", "least_change_taken_as_resolved": "7%"}, "dielectric constant κ": {"bar": "missed, with an error in a change of 37% (45% among films), against a bar of 15% and 90% for predicting no change", "least_change_taken_as_resolved": "57%"}, "mean bond length": {"bar": "missed, with an error in a change of 2.7% among films, against a bar of 2% and 22% for predicting no change", "least_change_taken_as_resolved": "4%"}, "mean coordination number": {"bar": "missed, with an error in a change of 13% (15% among films), against a bar of 10% and 69% for predicting no change", "least_change_taken_as_resolved": "17%"}}}, "atoms_in_the_cell": {"In": 10, "O": 56, "W": 4, "Zn": 29}, "density_g_per_cm3": 6.269, "youngs_modulus_gpa": 98.42, "mean_coordination": 4.535, "mean_bond_length_angstrom": 2.019, "formation_energy_ev_per_atom": -1.728, "bulk_modulus_gpa": 105.695, "shear_modulus_gpa": 36.593, "failures": [], "structure_from_the_learned_potential": {"cubic_cell_side_angstrom": 10.741, "positions_angstrom": {"In": [[6.888, 9.612, 5.235], [4.103, 1.614, 9.04], [5.659, 6.611, 6.439], [0.938, 1.481, 3.765], [4.332, 7.594, 2.553], [7.238, 6.62, 3.224], [7.812, 6.803, 9.274], [9.46, 9.597, 3.242], [1.461, 1.36, 0.41], [1.543, 9.113, 1.645]], "O": [[3.733, 5.881, 6.76], [0.013, 5.189, 2.414], [1.066, 10.087, 10.37], [6.98, 8.696, 9.504], [2.003, 5.418, 4.345], [8.223, 7.998, 4.509], [10.389, 0.08, 4.671], [0.07, 8.037, 2.717], [1.733, 7.841, 8.622], [4.955, 0.106, 5.82], [5.316, 1.953, 3.39], [3.446, 8.639, 0.882], [7.498, 4.522, 3.072], [0.737, 5.137, 7.932], [9.836, 2.503, 3.331], [7.018, 5.522, 7.547], [7.659, 2.609, 5.616], [3.531, 5.666, 1.818], [4.915, 3.777, 5.442], [5.156, 9.2, 3.879], [9.479, 5.094, 5.474], [1.898, 2.16, 8.979], [6.051, 10.565, 0.871], [3.407, 2.201, 7.021], [6.055, 0.886, 8.706], [9.076, 7.654, 7.694], [1.309, 7.043, 0.719], [4.632, 3.728, 9.131], [3.19, 8.75, 6.213], [6.101, 8.532, 6.836], [7.095, 5.246, 10.421], [2.346, 4.238, 10.638], [10.457, 2.297, 7.554], [5.119, 3.676, 1.001], [1.422, 0.089, 7.074], [3.55, 1.276, 0.385], [2.708, 8.557, 3.565], [2.788, 0.51, 4.388], [3.831, 10.165, 9.021], [8.872, 0.126, 9.418], [0.751, 0.237, 2.074], [10.132, 5.117, 10.526], [6.154, 7.461, 1.696], [0.614, 7.132, 5.894], [4.298, 6.303, 9.94], [7.709, 0.076, 3.758], [2.145, 2.669, 2.377], [7.973, 3.017, 8.337], [8.707, 6.697, 1.718], [8.743, 9.75, 1.321], [5.338, 6.439, 4.319], [10.517, 2.472, 10.659], [9.747, 7.628, 10.23], [8.054, 10.677, 6.607], [7.614, 2.144, 1.025], [1.335, 2.761, 5.546]], "W": [[3.97, 4.855, 0.194], [10.321, 6.393, 1.007], [1.404, 1.844, 7.163], [3.732, 9.793, 4.906]], "Zn": [[4.323, 1.913, 5.181], [0.702, 4.989, 5.966], [7.161, 1.538, 7.245], [9.388, 7.113, 5.851], [9.453, 2.272, 1.506], [6.66, 0.884, 2.384], [8.436, 9.491, 8.069], [1.958, 9.752, 8.652], [6.552, 4.106, 8.989], [7.121, 4.05, 1.164], [5.583, 9.613, 8.364], [9.432, 4.34, 3.686], [10.741, 6.905, 8.528], [8.386, 4.115, 6.738], [4.318, 10.192, 0.233], [9.901, 9.631, 10.552], [7.096, 8.867, 0.793], [1.818, 4.516, 2.635], [9.386, 1.956, 9.14], [2.267, 7.113, 6.929], [2.753, 7.475, 10.171], [4.034, 2.257, 2.022], [6.468, 3.355, 4.267], [7.226, 0.753, 10.338], [4.036, 4.067, 7.288], [0.688, 3.999, 9.485], [3.824, 5.185, 4.719], [8.877, 1.232, 4.975], [1.22, 7.281, 4.101]]}}, "structure_relaxed_by_dft": {"cubic_cell_side_angstrom": 10.739, "positions_angstrom": {"In": [[6.872, 9.612, 5.224], [4.102, 1.606, 9.038], [5.67, 6.596, 6.434], [0.944, 1.494, 3.766], [4.325, 7.576, 2.552], [7.236, 6.621, 3.224], [7.814, 6.797, 9.28], [9.462, 9.606, 3.251], [1.469, 1.37, 0.419], [1.537, 9.114, 1.649]], "O": [[3.738, 5.878, 6.759], [0.018, 5.194, 2.41], [1.071, 10.096, 10.369], [6.961, 8.686, 9.504], [2.004, 5.42, 4.343], [8.223, 8.004, 4.506], [10.404, 0.083, 4.683], [0.062, 8.04, 2.718], [1.735, 7.832, 8.616], [4.963, 0.09, 5.818], [5.318, 1.951, 3.402], [3.441, 8.643, 0.899], [7.502, 4.526, 3.071], [0.695, 5.118, 7.93], [9.842, 2.5, 3.335], [7.021, 5.511, 7.552], [7.664, 2.612, 5.625], [3.528, 5.663, 1.802], [4.935, 3.784, 5.45], [5.147, 9.207, 3.862], [9.475, 5.1, 5.469], [1.874, 2.175, 8.963], [6.053, 10.568, 0.878], [3.418, 2.191, 7.027], [6.053, 0.893, 8.701], [9.066, 7.643, 7.693], [1.296, 7.06, 0.708], [4.623, 3.731, 9.148], [3.193, 8.741, 6.222], [6.099, 8.52, 6.827], [7.057, 5.254, 10.419], [2.349, 4.224, 10.623], [10.421, 2.237, 7.509], [5.117, 3.678, 1.019], [1.447, 0.082, 7.062], [3.552, 1.279, 0.378], [2.704, 8.559, 3.577], [2.785, 0.52, 4.378], [3.831, 10.16, 9.024], [8.871, 0.118, 9.411], [0.743, 0.243, 2.076], [10.1, 5.11, 10.532], [6.154, 7.477, 1.704], [0.614, 7.133, 5.898], [4.294, 6.321, 9.934], [7.72, 0.087, 3.768], [2.139, 2.671, 2.361], [7.992, 3.022, 8.352], [8.695, 6.724, 1.721], [8.749, 9.763, 1.328], [5.343, 6.432, 4.314], [10.523, 2.469, 10.665], [9.737, 7.627, 10.224], [8.045, 10.668, 6.599], [7.612, 2.145, 1.016], [1.346, 2.787, 5.55]], "W": [[3.981, 4.842, 0.16], [10.311, 6.398, 1.01], [1.397, 1.842, 7.159], [3.717, 9.788, 4.901]], "Zn": [[4.346, 1.911, 5.203], [0.709, 4.975, 5.955], [7.175, 1.542, 7.252], [9.387, 7.121, 5.845], [9.446, 2.26, 1.51], [6.665, 0.883, 2.39], [8.419, 9.48, 8.064], [1.954, 9.743, 8.643], [6.551, 4.092, 8.984], [7.121, 4.052, 1.163], [5.57, 9.6, 8.348], [9.434, 4.335, 3.684], [0.0, 6.913, 8.516], [8.398, 4.117, 6.743], [4.327, 10.183, 0.242], [9.902, 9.63, 10.548], [7.105, 8.87, 0.794], [1.844, 4.535, 2.615], [9.402, 1.949, 9.144], [2.275, 7.114, 6.921], [2.761, 7.5, 10.169], [4.04, 2.261, 2.03], [6.479, 3.355, 4.264], [7.225, 0.743, 10.333], [4.03, 4.063, 7.284], [0.673, 4.011, 9.503], [3.823, 5.177, 4.719], [8.888, 1.229, 5.011], [1.209, 7.275, 4.098]]}}, "run_times": ["melt and quench on the learned potential PET-MAD-S 1.6 (with VASP's single points, to correct its pressure), 6 runs (97 to 104 atoms): 4,547 to 5,988 s each on 16 vCPUs (AMD EPYC).", "r²SCAN+rVV10 relaxation in VASP, 6 runs (97 to 104 atoms): 940 to 13,131 s each on 16 vCPUs (AMD EPYC).", "r²SCAN response to a field in VASP, 4 runs (97 to 104 atoms): 3,195 to 4,042 s each on 16 vCPUs (AMD EPYC).", "r²SCAN+rVV10 force constants in VASP, 4 runs (97 to 104 atoms): 1,584 to 2,670 s each on 16 vCPUs (AMD EPYC).", "r²SCAN+rVV10 elastic constants in VASP, 6 runs (97 to 104 atoms): 2,442 to 5,599 s each on 16 vCPUs (AMD EPYC).", "HSE06 levels in VASP, 4 runs (97 to 104 atoms): 394 to 580 s each on 16 vCPUs (AMD EPYC).", "r²SCAN optical spectrum in VASP, 4 runs (97 to 104 atoms): 1,899 to 3,010 s each on 16 vCPUs (AMD EPYC, Intel Xeon)."]}